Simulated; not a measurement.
{"title": "A matched pair for the selective deposition of HfO₂: HfCl₄, with no inhibitor, on oxidised TiN and on SiO₂", "precursor": "HfCl₄ [hafnium tetrachloride]", "series": ["Selective deposition: HfCl₄ [hafnium tetrachloride], with no inhibitor, on two surfaces. The first is each member in turn, and the second is amorphous SiO₂ with 4.1 OH per nm²", "Selective deposition: each precursor, with no inhibitor, on two surfaces. The first is TiN(111), with a full layer of O in the places of the next N, and H on one O in three, and the second is amorphous SiO₂ with 4.1 OH per nm²"], "method": "Plane-wave PAW DFT, on periodic slabs. Learned potentials quenched any glass and proposed the poses and paths, and r²SCAN+rVV10 refined the lowest, so it gives the structures, bond lengths and charges. The other functionals' energies are single points on those structures, with hybrids only where the slab has a gap. A lower pose or path may exist, and only a few sorts of first reaction were searched.", "known_errors": "Such calculations failed our test of whether they predict a measured selectivity. A kinetic rule, which we fixed beforehand, turned their energies into a call of growth on one surface, on the other, or with no selectivity. It was right for 22 of 50 published cases (44%), where always saying “no selectivity” is right for 25. Of the 25 selective cases it got 6 and had 3 backwards, and it called 9 of the other 25 selective. Where all the functionals agreed it was right for 19 of 38. On 24 further cases it got 11, as does that same guess. This tests the slabs, the energies and that rule together, and says nothing of any one energy's accuracy. The simpler comparisons of rates that are given here weren't tested themselves, and neither they nor the methods' agreement should be read as a forecast of whether or where a film grows. Each surface is one small, ideal patch, which is taken to stay as it is. A rate is that of the most reactive site that was found, however scarce, so a face with few such sites can seem as reactive as one with many. Steps, grain boundaries, dirt, later reactions, the precursor's decomposition in the gas and the growth of nuclei are left out, so a ratio of first steps' rates isn't a film's selectivity. This method's transition states missed our check against measurements: r²SCAN+rVV10 put 18 of 19, mostly of small molecules on silicon and metals, lower against the gas than experiments do, and was off by 0.38 eV on average (76% of their mean size, or 3.7 decades in a rate at 250 °C), and rev-vdW-DF2 by 0.30 eV (59%). A second check judged r²SCAN+rVV10's mean errors by pass marks that we fixed beforehand. Its measurements are mostly of small molecules, and its desorptions mostly of weakly bound ones, near 200 K. The 55 free-energy barriers to desorption from metals were 22% off, mostly too high, which passes, but is no better than guessing one value for all (rev-vdW-DF2 was 30% off, mostly too low, and misses). Without Au and Ag r²SCAN+rVV10's error is 32%, which would miss. The 31 on bare oxides and graphite were 18% off, which passes (rev-vdW-DF2 was 29% off, and misses). The 20 prefactors of desorption were 1.5 decades off, mostly too high, which only just passes, but is no better than guessing one value for all. The 16 free-energy barriers to a first reaction on metals were 26% off, mostly too low, which misses (rev-vdW-DF2 was 26% off, mostly too low, and misses). The 14 free-energy barriers to a layer's decomposition on metals were 51% off, mostly too high, which misses, and is no better than guessing one value for all (rev-vdW-DF2 was 50% off, and misses). The worst was four times too high, in a perfect layer that left its fragments no free site, and 3 more layers gave no value. The 10 chances that a precursor reacts at a collision were 4.2 decades off, too high in 8, which misses, and is no better than guessing one value for all (rev-vdW-DF2 was 4.0 decades off, too high in 8, and misses). About half of those references are our estimates from the dose that saturates a face, whereas the calculation is for its best site. The 12 chances that H₂ or CH₄ reacts at a collision with a metal were 1.6 decades off, too high in 12, which passes (rev-vdW-DF2 was 1.0 decades off, too high in 10, and passes). The 43 full layers' densities were 27% off, which misses. On metals the outcome was right for 42 of 43 molecules that react on heating, and 18 of 27 that leave whole, which misses. Another 5 of its slowest cases hadn't ended. No rate was checked for a precursor of Mo, Ru or Hf, on a native oxide, or for any precursor on a layer. Our oxidised TiN ends in a closed, ordered layer, in which each O is bonded to three Ti, with no terminal OH or open Ti. In r²SCAN+rVV10 at 250 °C, eight inhibitors reacted 3 to 26 decades more slowly on it than on our amorphous TiO₂, so a real, disordered oxide on TiN may be far more reactive. The SiO₂ slab isn't in its lowest form. The values here count from the slab as it was prepared, unless they say otherwise.", "definitions": "Energies are electronic ones, in eV, with no zero-point term. A binding energy, a top and a reaction energy count from the surface and the molecule apart, and are negative where they lie lower. A reaction's top is its highest saddle, or what stands in for one, and its products may lie higher still. Its barrier is that top above the whole molecule's bound state, as it's given. No barrier was searched between that state and the gas or a path's start, so the desorption barrier is taken as the binding's size. A reaction's values are those of the site where its path was followed, and its product may lie lower at another. A table of the fastest reaction's rates takes each method's own fastest at each temperature. A star marks what is bound to the surface, and ·H a molecule or ligand that has taken up a hydrogen.", "rates": {"about": "Rates are by transition-state theory, from each named method's energies on r²SCAN+rVV10's structures, with a value for each temperature. The spread is the range of the methods' logarithms. rev-vdW-DF2 and optB88-vdW are close kin, so their agreement shows little. Gases are ideal, with their translation, rigid rotation, symmetry number and spin. Calculated vibrations are r²SCAN+rVV10's harmonic ones, of the whole molecule and of the surface's light atoms that it engages. A small imaginary one counts as real, and any under 50 cm⁻¹ is raised to that. Every site is taken to cover 0.2 nm², to match the calculated one, to ignore its neighbours and to trap each molecule that strikes it while it's empty. Desorption follows from that by detailed balance. “At once” marks a constant over kT/h, about 10¹³ s⁻¹, where this theory fails and no spread is given. A reaction's rate is how fast an unreacted site is converted for good, if that were its only reaction. A product can fall back until its by-product leaves, or until a further step uses it up, which is assumed to take a second. Only the time that a site spends unreacted is counted, so a rate can exceed that step's. The rate includes the wait for a molecule, so it can't exceed the collisions, and methods that all reach that limit may still differ on the barrier. Tunnelling, other conformers and a weakly bound molecule's free gliding are left out, so the spread isn't the whole error. These are single steps on an ideal face, and not rates of growth.", "celsius": [150, 250, 350], "pressures_Pa": {"precursor": 10}}, "surfaces": {"oxidised TiN": {"is": "TiN(111), with a full layer of O in the places of the next N, and H on one O in three", "note": "The full, ordered layer is an idealised ending.", "work_function_eV": {"r²SCAN+rVV10": 3.53}}, "SiO₂": {"is": "amorphous SiO₂ with 4.1 OH per nm²", "note": "This is one patch of 1.5 nm² of one glass, whose sites differ from each other and from other patches'. It has strained small rings, and hollows about 5 Å deep.", "slab's_band_edges_from_the_vacuum_eV": {"r²SCAN+rVV10": {"highest_filled": -8.15, "lowest_empty": -1.93}, "HSE06-D3(BJ)": {"highest_filled": -9.09, "lowest_empty": -1.75}}}}, "precursor_on_the_clean_surfaces": {"oxidised TiN": {"cell": "0.93 nm², 112 atoms before the gas, 3×3 k-points and 540 eV", "doubts": ["Some of these results are doubtful; see the notes after them."], "whole_molecule": {"held_by": "1 bond between its Hf and the face's O and 3 hydrogen bonds between its Cl and the face's H", "shortest_distances_Å": {"its Hf to the face's O": 2.01, "its Cl to the face's H": 1.93}, "its_most_stretched_bond": "Hf–Cl, by 6%", "bader_charge_of_the_bound_molecule_e": -0.05, "binding_energy_eV": {"r²SCAN+rVV10": -1.36, "rev-vdW-DF2": -1.13, "optB88-vdW": -1.34, "spread": "0.23 eV (17%)"}, "vibrations": "calculated", "desorption": {"log10_prefactor_per_second_at_250_C": 18.1, "log10_rate_constant_per_second": {"r²SCAN+rVV10": [2.4, 5.4, 7.4], "rev-vdW-DF2": [5.1, 7.6, 9.2], "optB88-vdW": [2.7, 5.6, 7.6], "spread": [2.7, 2.2, 1.8]}}}, "fastest_reaction_by_r²SCAN+rVV10_at_250_C": {"equation": "O–H* + HfCl₄ → O–HfCl₃* + HCl", "doubts": ["Some of these results are doubtful; see the notes after them."], "sort": "exchange of its Cl with the face's O–H", "lengths_at_its_top_Å": {"O–H, parting": 1.54, "H–Cl, forming": 1.36, "Hf–O, forming": 2.19}, "barrier_eV": {"r²SCAN+rVV10": 0.76, "rev-vdW-DF2": 0.72, "optB88-vdW": 0.73, "spread": "0.04 eV (5%)"}, "top_eV": {"r²SCAN+rVV10": -0.6, "rev-vdW-DF2": -0.42, "optB88-vdW": -0.61, "spread": "0.19 eV (32%)"}, "reaction_energy_with_the_by_product_in_the_gas_eV": {"r²SCAN+rVV10": -1.3, "rev-vdW-DF2": -1.12, "optB88-vdW": -1.27, "spread": "0.18 eV (14%)"}, "desorption_barrier_of_the_by_product_eV": {"r²SCAN+rVV10": 0.26, "rev-vdW-DF2": 0.24, "optB88-vdW": 0.3, "spread": "0.06 eV (23%)"}, "vibrations": "calculated", "log10_prefactor_per_second_at_250_C": 13.4, "notes_on_the_results": {"doubts": ["An approximate top stands in for its transition state, so its rate is rough.", "Its saddle is DFT's version of a proposed path's top, and wasn't joined to the reactants and the product, so a higher one may lie on the way."]}}, "log10_rate_of_the_fastest_reaction_per_site_per_second": {"r²SCAN+rVV10": [4.1, 4.1, 3.9], "rev-vdW-DF2": [4.0, 3.5, 2.9], "optB88-vdW": [4.1, 4.1, 3.9], "spread": [0.1, 0.6, 1.0]}, "notes_on_the_results": {"doubts": ["One of the face's protons moved to, or well towards, another atom under the bound molecule. The binding includes that, and no barrier to it was searched for."]}}, "SiO₂": {"cell": "1.45 nm², 101 atoms before the gas, 1×1 k-points and 540 eV", "whole_molecule": {"held_by": "2 bonds between its Hf and the face's O and 2 hydrogen bonds between its Cl and the face's H", "shortest_distances_Å": {"its Hf to the face's O": 2.32, "its Cl to the face's H": 2.36}, "its_most_stretched_bond": "Hf–Cl, by 6%", "bader_charge_of_the_bound_molecule_e": -0.04, "binding_energy_eV": {"r²SCAN+rVV10": -1.32, "rev-vdW-DF2": -1.03, "optB88-vdW": -1.28, "HSE06-D3(BJ)": -1.36, "ωB97M-V": -1.44, "spread": "0.41 eV (31%)"}, "vibrations": "calculated", "desorption": {"log10_prefactor_per_second_at_250_C": 17.4, "log10_rate_constant_per_second": {"r²SCAN+rVV10": [3.0, 5.7, 7.6], "rev-vdW-DF2": [6.4, 8.5, 9.9], "optB88-vdW": [3.5, 6.2, 8.0], "HSE06-D3(BJ)": [2.5, 5.4, 7.3], "ωB97M-V": [1.6, 4.6, 6.7], "spread": [4.8, 3.9, 3.2]}}}, "fastest_reaction_by_r²SCAN+rVV10_at_250_C": {"equation": "O–H* + HfCl₄ → O–HfCl₃* + HCl", "sort": "exchange of its Cl with the face's O–H", "lengths_at_its_top_Å": {"O–H, parting": 1.39, "H–Cl, forming": 1.43, "Hf–O, forming": 2.1}, "barrier_eV": {"r²SCAN+rVV10": 0.59, "rev-vdW-DF2": 0.57, "optB88-vdW": 0.59, "HSE06-D3(BJ)": 0.63, "ωB97M-V": 0.72, "spread": "0.15 eV (25%)"}, "top_eV": {"r²SCAN+rVV10": -0.73, "rev-vdW-DF2": -0.47, "optB88-vdW": -0.69, "HSE06-D3(BJ)": -0.73, "ωB97M-V": -0.72, "spread": "0.26 eV (36%)"}, "reaction_energy_with_the_by_product_in_the_gas_eV": {"r²SCAN+rVV10": -0.56, "rev-vdW-DF2": -0.43, "optB88-vdW": -0.59, "HSE06-D3(BJ)": -0.66, "ωB97M-V": -0.67, "spread": "0.24 eV (43%)"}, "desorption_barrier_of_the_by_product_eV": {"r²SCAN+rVV10": 0.5, "rev-vdW-DF2": 0.4, "optB88-vdW": 0.49, "HSE06-D3(BJ)": 0.43, "ωB97M-V": 0.49, "spread": "0.10 eV (20%)"}, "vibrations": "calculated", "log10_prefactor_per_second_at_250_C": 12.5}, "log10_rate_of_the_fastest_reaction_per_site_per_second": {"r²SCAN+rVV10": [4.2, 4.1, 4.0], "rev-vdW-DF2": [4.1, 3.7, 3.1], "optB88-vdW": [4.2, 4.1, 4.0], "HSE06-D3(BJ)": [4.2, 4.1, 4.0], "ωB97M-V": [4.1, 4.1, 4.0], "spread": [0.1, 0.4, 0.9]}}}, "comparison": {"about": "These are calculated steps on ideal slabs, and no forecast of whether or where a film grows, even where the methods agree. A rule that we built on such steps called 22 of 50 published cases of selective deposition rightly (44%), where always saying “no selectivity” gets 25. What follows comes from the same states as the rates above. The precursor's uptake is how often an empty site gains it for at least a second. Where the bound molecule stays that long, every collision is assumed to count, less any that a calculated saddle before that state turns back. Otherwise it's the collisions times the chance of its likeliest reaction that leaves its central atom there. It has a range where a product can fall back or carry that atom off, or where the whole molecule, if it ignored its neighbours, would fill most sites but leaves within a second, as the further step that uses that state up takes a second or no time. Where r²SCAN+rVV10 has a by-product leave within that second, its calculated exit is the further step, and gives no range.", "log10_of_the_precursor's_uptake_on_oxidised TiN_over_that_on_SiO₂": {"r²SCAN+rVV10": [0.0, 0.0, -0.1], "rev-vdW-DF2": [-0.1, -0.2, -0.2], "optB88-vdW": [0.0, 0.0, -0.1], "spread": [0.1, 0.2, 0.1]}, "at_250_C": "By r²SCAN+rVV10, on oxidised TiN the precursor is taken up by reacting (O–H* + HfCl₄ → O–HfCl₃* + HCl), at very roughly 10^4 s⁻¹. On oxidised TiN the top is approximate, so the rate is rough. On oxidised TiN part of that reaction's way has no calculated top, so the rate may be too high. On SiO₂ the precursor is taken up by reacting (O–H* + HfCl₄ → O–HfCl₃* + HCl), at about 10^4 s⁻¹. Its calculated uptake is within tenfold on the two by all 3 methods. It's over 1 s⁻¹ on both by all 3 methods."}, "run_times": {"about": "Measured hours of all the calculations that this pair draws on, most of which other records share. A card is a GPU.", "programs": ["dft", "dft", "PET-MAD-S 1.6.0", "simple-dftd3 1.7"], "r²SCAN+rVV10": {"core_hours": 340.27}, "rev-vdW-DF2": {"core_hours": 21.0}, "optB88-vdW": {"core_hours": 23.06}, "HSE06-D3(BJ)": {"core_hours": 0.09, "card_hours": 0.02}, "ωB97M-V": {"core_hours": 0.2, "card_hours": 0.05}, "searches, and other runs": {"core_hours": 61.74, "card_hours": 0.03}}}